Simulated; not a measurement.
{"material": "amorphous Ti₀.₆Be₀.₄O₁.₃₇N₀.₁₅ on GaN", "family": "amorphous insulators on GaN and silicon carbide", "design": {"channel": "GaN", "host": "Ti", "guest": "Be", "share": 0.4, "nitrogen": 0.1}, "what": "band alignment of amorphous Ti₀.₆Be₀.₄O₁.₃₇N₀.₁₅ on GaN(0001)", "method": "The line-up is the mean of 10 stacks in r²SCAN, and the insulator's edges are the median of 6 vibrating cells in dielectric-dependent PBE0. All were quenched with the learned potential PET-MAD. The channel's edges are HSE06's, with spin–orbit coupling. The code is our DFT code, but for the channel's lattice and spin–orbit shift and the permittivity, which are VASP's. The interfaces are abrupt, with no interlayer. A stack has a gap if r²SCAN gives it over 0.3 eV at its one k-point. The others are averaged in, and the barriers are unsound if they are the majority. The optical permittivity is from r²SCAN in VASP.", "check_against_measurements": {"summary": "Barriers for holes were compared with 18 photoemission values from three groups, mostly of simple oxides on GaN. A change of insulator within one group's values was 0.63 eV off, against 1.03 eV for predicting no change, but among the metal oxides alone it was hardly better than predicting no change. Barriers for electrons failed the same check (1.6 eV off, no better than no change), and oxynitrides, the interface's own dipole and the other properties are unchecked.", "properties": {"barrier for holes": {"bar": "missed, with an error in a change of 0.63 eV, where 0.5 was allowed and predicting no change gives 1.03", "least_change_taken_as_resolved": "0.65 eV"}}, "failed": {"barrier for electrons": "an error in a change of 1.63 eV, against a bar of 0.50 and 1.60 for predicting no change"}}, "known_limit": "Against 12 measured cases on GaN and SiC, ten of this method's conduction edges were within about 0.8 eV, as often high as low. MgO's was about 3 eV too low, and that of an oxide of Al and Ti 1.5 eV too high. So a change in the barrier for electrons between insulators was no better than predicting none.", "caveats": ["By our own rule, a cell is partly crystallised if its cations' strongest Bragg peak is over half a perfect crystal's. Glassy ones have 0.15 to 0.4 of it, and some lie between.", "The hybrid's gaps of these glasses can miss those of real films by about 2 eV either way. Silica's is 9.9 eV against a measured 8.9 (Afanas'ev and Stesmans, 2000), and MgO's barriers on GaN are 2.3 eV for holes and 0.1 for electrons, against a measured 1.2 and 2.8 (Supardan and colleagues, 2019)."], "against_photoemission": "This very pair wasn't compared. In the check's TiO₂ on GaN, the insulator's conduction edge over the channel's valence edge is 0.53 eV above one group's measured value, and the barrier for holes is 0.34 eV above one group's measured value. Nitrogen moves the valence edge, and this design may miss by another amount.", "percent_of_stacks_with_a_gap": 100.0, "channel_gap_ev": 3.154, "values": {"electron_barrier_ev": 0.596, "hole_barrier_ev": 0.594, "insulator_gap_ev": 4.344, "density_g_cm3": 3.285, "optical_permittivity": 4.534}, "standard_errors_of_sampling": {"electron_barrier_ev": 0.091, "hole_barrier_ev": 0.1, "insulator_gap_ev": 0.097, "density_g_cm3": 0.035, "optical_permittivity": 0.061}, "partly_crystallised_but_counted_with_the_rest": {"stacks": "0 of 10", "cells_of_the_glass": "0 of 6"}, "definitions": "The barrier for holes is the channel's valence edge less the insulator's, and that for electrons is the insulator's conduction edge less the channel's. By our own rule, the glass's valence edge passes over one filled level for every 20 anions, which in oxides usually puts it 0.2 to 0.7 eV under the highest, and with nitrogen can put it further. Its conduction edge passes over up to as many empty levels that are spread over fewer than ten atoms.", "run_times": ["r²SCAN and HSE06 on the channel's crystal in our DFT code (4 atoms): 11 s on 16 vCPUs (Intel Xeon).", "melt, quench and vibrations of the glass with PET-MAD, 6 runs (114 atoms): 1,135 to 1,305 s each on 4 vCPUs (Intel Xeon).", "r²SCAN relaxation of the glass in our DFT code, 6 runs (114 atoms): 187 to 464 s each on 16 vCPUs (AMD EPYC).", "levels of the glass in our DFT code, once with HSE06 and twice with dielectric-dependent PBE0, 6 runs (114 atoms): 283 to 493 s each on 16 vCPUs (AMD EPYC, Intel Xeon).", "melt and quench of the insulator on the channel with PET-MAD, 10 runs (303 atoms): 964 to 3,722 s each on 16 vCPUs (AMD EPYC, Intel Xeon).", "r²SCAN relaxation of the stack in our DFT code, 10 runs (393 atoms): 334 to 691 s each on 16 vCPUs (AMD EPYC, Intel Xeon)."]}